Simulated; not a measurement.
{"formula": "LaNbRu2", "space_group": "P4/mmm", "property": "electric field gradients and quadrupole couplings", "method": {"name": "r²SCAN", "program": "dft", "known_error": "In our tests on 74 crystals, 83 quadrupole couplings of various elements lay typically 10% from the measured ones, and within 25% four times in five, though small ones can be far off."}, "notes": ["The gradients are for atoms at rest. Vzz is the tensor's principal value of largest size. A coupling is the size of eQVzz/h, for the isotope's tabulated quadrupole moment Q (Stone, IAEA, INDC(NDS)-0833, 2021)."], "caution": "Some of these results are doubtful; see the notes after them.", "values": {"sites": {"La": {"Vzz_1e21_V_per_m2": -22.6, "asymmetry": 0.0, "isotope": "139La", "quadrupole_coupling_size_MHz": 113, "highest_NQR_line_MHz": 24.2}, "Nb": {"Vzz_1e21_V_per_m2": 1.39, "asymmetry": 0.0, "Vzz_axis": "along c", "isotope": "93Nb", "quadrupole_coupling_size_MHz": 10.8, "highest_NQR_line_MHz": 1.79}, "Ru": {"Vzz_1e21_V_per_m2": 2.11, "asymmetry": 0.0, "isotope": "101Ru", "quadrupole_coupling_size_MHz": 23.5, "highest_NQR_line_MHz": 7.05}}}, "structure": {"cell": {"a": 3.191, "c": 7.375}, "sites": [["La", "1a", 0, 0, 0], ["Nb", "1b", 0, 0, 0.5], ["Ru", "2h", 0.5, 0.5, 0.3008]], "relaxed_in": "r²SCAN", "starting_structure": "a calculated one from the Alexandria database"}, "ground_state": {"method": "r²SCAN", "program": "dft", "energy_above_hull_meV_per_atom": 104, "magnetic_order": "none"}, "notes_on_the_results": {"notes": ["By Löwdin's projections, Nb's d orbitals hold 4.04 electrons, and dxy + dx²−y² − (dxz + dyz)/2 − dz² is +0.07, with z along the axis of Vzz. These counts move charge from anions to cations, so they compare only between sites with like neighbours, and to about 0.03 electron. A positive imbalance makes Vzz more positive, but uneven p orbitals, which aren't counted, often outweigh it.", "At La and Ru, a coarser mesh of k-points may change the gradient by up to a quarter, or by 0.04 × 10²¹ V/m² where it is small."]}, "run_times": {"this_property": ["r²SCAN single point with electric field gradients (4 atoms, 13,520 k-points): 12 s on 16 vCPUs (AMD EPYC).", "r²SCAN single point with electric field gradients (4 atoms, 5,184 k-points): 16 s on 4 vCPUs (AMD EPYC).", "r²SCAN single point (4 atoms, 2,700 k-points): 11 s on 4 vCPUs (AMD EPYC).", "Together these used 5.0 vCPU-minutes."]}}